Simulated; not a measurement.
{"material": "amorphous Ti₀.₇Sc₀.₃O₁.₈₅ on GaN", "family": "amorphous insulators on GaN and silicon carbide", "design": {"channel": "GaN", "host": "Ti", "guest": "Sc", "share": 0.3, "nitrogen": 0}, "what": "one cell of amorphous Ti₀.₇Sc₀.₃O₁.₈₅", "formula": "Sc12Ti28O74", "method": "Quenched from the melt with the learned potential PET-MAD, which also gave the vibrations, and relaxed with its cell in r²SCAN (our DFT code). The gap with vibrations is from one snapshot, so its difference from the gap at rest is noisy. A gap is at Γ. It passes over one filled level for every 20 anions, and up to as many empty ones that are spread over fewer than ten atoms. The number of empty levels that are passed over is 0 in r²SCAN, 0 in HSE06, and in dielectric-dependent PBE0 0 at rest and 4 in the snapshot. So those four gaps may not all end on the same level. With no empty level passed over in each, and the same filled ones, the gaps would be 3.33, 4.54, 4.99 and 4.52 eV. Our DFT code is version 0.2.0, and VASP is version 6.6.1, in our patched build r10. PET-MAD gives forces in two ways, as the gradient of its energy and by a quicker direct prediction, which needn't agree with it. This cell was quenched with the gradient, and the glasses in the method's own check against measurements with the direct forces. The optical permittivity is from r²SCAN in VASP.", "check_against_measurements": {"summary": "Barriers for holes were compared with 18 photoemission values from three groups, mostly of simple oxides on GaN. A change of insulator within one group's values was 0.63 eV off, against 1.03 eV for predicting no change, but among the metal oxides alone it was hardly better than predicting no change. Barriers for electrons failed the same check (1.6 eV off, no better than no change), and oxynitrides, the interface's own dipole and the other properties are unchecked.", "properties": {"barrier for holes": {"bar": "missed, with an error in a change of 0.63 eV, where 0.5 was allowed and predicting no change gives 1.03", "least_change_taken_as_resolved": "0.65 eV"}}, "failed": {"barrier for electrons": "an error in a change of 1.63 eV, against a bar of 0.50 and 1.60 for predicting no change"}}, "known_limit": "Against 12 measured cases on GaN and SiC, ten of this method's conduction edges were within about 0.8 eV, as often high as low. MgO's was about 3 eV too low, and that of an oxide of Al and Ti 1.5 eV too high. So a change in the barrier for electrons between insulators was no better than predicting none.", "caveats": ["By our own rule, a cell is partly crystallised if its cations' strongest Bragg peak is over half a perfect crystal's. Glassy ones have 0.15 to 0.4 of it, and some lie between.", "The hybrid's gaps of these glasses can miss those of real films by about 2 eV either way. Silica's is 9.9 eV against a measured 8.9 (Afanas'ev and Stesmans, 2000), and MgO's barriers on GaN are 2.3 eV for holes and 0.1 for electrons, against a measured 1.2 and 2.8 (Supardan and colleagues, 2019)."], "quench_ps": 14.4, "partly_crystallised": false, "density_g_cm3": 3.46, "optical_permittivity_zz": 4.604, "gap_ev": {"r2scan": 3.334, "hse06": 4.541, "dielectric_dependent_pbe0": 4.992, "dielectric_dependent_pbe0_with_vibrations": 4.917}, "cations": {"Sc": {"anions_around": 6.167, "median_bond_angstrom": 2.125}, "Ti": {"anions_around": 5.286, "median_bond_angstrom": 1.899}}, "largest_force_left_ev_angstrom": 0.017, "structure_from_learned_potential": {"lattice_angstrom": [[11.439, 0.0, 0.0], [0.0, 11.439, 0.0], [0.0, 0.0, 11.439]], "sites_fractional": [["Sc", 0.4208, 0.4776, 0.6628], ["O", 0.7688, 0.5725, 0.7372], ["O", 0.78, 0.2779, 0.6497], ["O", 0.6622, 0.4825, 0.2741], ["O", 0.8615, 0.6724, 0.0061], ["O", 0.5196, 0.3205, 0.7133], ["Sc", 0.1842, 0.877, 0.0288], ["Sc", 0.273, 0.4302, 0.9032], ["O", 0.3696, 0.46, 0.0626], ["Ti", 0.5723, 0.6368, 0.2758], ["O", 0.3009, 0.7249, 0.0308], ["O", 0.6735, 0.2788, 0.4161], ["Ti", 0.0152, 0.129, 0.111], ["Ti", 0.5574, 0.1614, 0.1587], ["O", 0.476, 0.766, 0.3152], ["O", 0.3165, 0.9697, 0.9519], ["O", 0.8606, 0.8714, 0.4559], ["Ti", 0.2685, 0.1314, 0.9534], ["O", 0.8619, 0.4535, 0.0674], ["O", 0.5365, 0.8978, 0.8445], ["Ti", 0.4777, 0.9751, 0.973], ["Sc", 0.7593, 0.0479, 0.942], ["O", 0.1245, 0.5099, 0.2092], ["O", 0.7955, 0.0934, 0.3732], ["Sc", 0.2519, 0.513, 0.3462], ["Ti", 0.963, 0.2767, 0.8445], ["O", 0.137, 0.5072, 0.9814], ["O", 0.857, 0.0423, 0.5904], ["O", 0.9905, 0.0383, 0.2466], ["O", 0.4518, 0.5262, 0.3396], ["O", 0.6865, 0.4616, 0.5711], ["O", 0.8553, 0.6217, 0.5178], ["O", 0.4747, 0.8784, 0.093], ["O", 0.6456, 0.4705, 0.0158], ["Ti", 0.6443, 0.0771, 0.4315], ["Ti", 0.625, 0.3144, 0.5764], ["O", 0.1945, 0.16, 0.8154], ["O", 0.7061, 0.7121, 0.2107], ["O", 0.8751, 0.1487, 0.8248], ["Ti", 0.1441, 0.3755, 0.609], ["Ti", 0.1691, 0.6323, 0.5785], ["O", 0.9015, 0.821, 0.2234], ["Ti", 0.7693, 0.1235, 0.6969], ["O", 0.1159, 0.6503, 0.4291], ["O", 0.8619, 0.3305, 0.2531], ["O", 0.6176, 0.1388, 0.5926], ["Ti", 0.8475, 0.2673, 0.3889], ["Sc", 0.4984, 0.8044, 0.4837], ["O", 0.2263, 0.109, 0.3572], ["O", 0.7396, 0.8729, 0.9819], ["Sc", 0.0566, 0.751, 0.2793], ["Ti", 0.6753, 0.6234, 0.6038], ["Ti", 0.3842, 0.77, 0.1738], ["Ti", 0.8073, 0.7777, 0.0995], ["O", 0.12, 0.4051, 0.4352], ["Ti", 0.9691, 0.5397, 0.4442], ["O", 0.4846, 0.3683, 0.5036], ["O", 0.1505, 0.9901, 0.6437], ["Ti", 0.104, 0.8614, 0.7281], ["Ti", 0.2393, 0.9486, 0.3627], ["Sc", 0.5063, 0.5687, 0.9762], ["O", 0.518, 0.6294, 0.6211], ["Ti", 0.948, 0.017, 0.3907], ["O", 0.0991, 0.8729, 0.8795], ["O", 0.0498, 0.5294, 0.6154], ["O", 0.6136, 0.9323, 0.4746], ["O", 0.6031, 0.0615, 0.0382], ["O", 0.0259, 0.3166, 0.697], ["O", 0.25, 0.2852, 0.0091], ["O", 0.9604, 0.816, 0.6752], ["O", 0.1993, 0.2333, 0.5508], ["O", 0.498, 0.6468, 0.135], ["O", 0.3875, 0.095, 0.6593], ["O", 0.9332, 0.6152, 0.3096], ["O", 0.5575, 0.0899, 0.2998], ["O", 0.3421, 0.8856, 0.4619], ["Ti", 0.5052, 0.1646, 0.7503], ["O", 0.2743, 0.6565, 0.2424], ["O", 0.2885, 0.537, 0.5419], ["Ti", 0.1914, 0.6143, 0.0956], ["Ti", 0.3488, 0.3198, 0.1426], ["O", 0.0764, 0.2563, 0.2143], ["O", 0.2603, 0.8862, 0.2135], ["O", 0.2774, 0.3425, 0.2839], ["O", 0.7716, 0.951, 0.7725], ["O", 0.6342, 0.6742, 0.8956], ["O", 0.2022, 0.7417, 0.6848], ["O", 0.886, 0.072, 0.0512], ["O", 0.8935, 0.3969, 0.4779], ["O", 0.6449, 0.6827, 0.4381], ["O", 0.4127, 0.5182, 0.836], ["O", 0.2558, 0.4001, 0.7212], ["Sc", 0.0233, 0.4038, 0.1127], ["Ti", 0.6701, 0.8174, 0.8347], ["O", 0.4989, 0.3149, 0.222], ["O", 0.014, 0.2662, 0.9953], ["O", 0.144, 0.059, 0.0478], ["O", 0.088, 0.8988, 0.3925], ["Ti", 0.2343, 0.1204, 0.6626], ["O", 0.7001, 0.7812, 0.6644], ["Ti", 0.1452, 0.2461, 0.361], ["Sc", 0.8053, 0.7295, 0.3668], ["Ti", 0.8303, 0.8816, 0.6216], ["Sc", 0.7803, 0.545, 0.9183], ["O", 0.8715, 0.4023, 0.8404], ["O", 0.689, 0.251, 0.1205], ["O", 0.0903, 0.7367, 0.1071], ["O", 0.6486, 0.1308, 0.815], ["Sc", 0.8582, 0.4422, 0.6597], ["O", 0.4264, 0.1446, 0.8858], ["O", 0.9938, 0.1787, 0.4234], ["Ti", 0.5413, 0.3965, 0.3518], ["Ti", 0.7323, 0.4003, 0.1409], ["O", 0.3994, 0.1611, 0.1081]]}, "structure_after_r2scan": {"lattice_angstrom": [[11.25, 0.072, 0.15], [0.072, 11.633, 0.166], [0.15, 0.166, 11.24]], "sites_fractional": [["Sc", 0.4291, 0.4847, 0.6533], ["O", 0.7837, 0.5743, 0.7351], ["O", 0.7899, 0.2676, 0.6269], ["O", 0.6559, 0.4801, 0.2735], ["O", 0.8694, 0.67, 0.9919], ["O", 0.5196, 0.3147, 0.7153], ["Sc", 0.1844, 0.8773, 0.026], ["Sc", 0.2769, 0.4336, 0.8933], ["O", 0.3622, 0.4675, 0.0583], ["Ti", 0.5784, 0.636, 0.279], ["O", 0.3096, 0.7238, 0.0251], ["O", 0.6666, 0.2887, 0.4116], ["Ti", 0.0118, 0.1263, 0.1193], ["Ti", 0.5553, 0.1654, 0.1523], ["O", 0.4682, 0.7541, 0.3205], ["O", 0.3126, 0.9734, 0.9432], ["O", 0.8515, 0.8748, 0.4545], ["Ti", 0.2683, 0.1367, 0.9592], ["O", 0.8485, 0.4555, 0.0717], ["O", 0.5366, 0.8961, 0.849], ["Ti", 0.4727, 0.9741, 0.9754], ["Sc", 0.761, 0.0436, 0.9451], ["O", 0.1374, 0.4902, 0.1873], ["O", 0.7892, 0.1002, 0.3916], ["Sc", 0.2513, 0.5118, 0.3422], ["Ti", 0.9592, 0.2759, 0.8545], ["O", 0.1491, 0.5348, 0.9448], ["O", 0.8805, 0.0332, 0.5927], ["O", 0.9817, 0.0436, 0.2599], ["O", 0.4452, 0.5271, 0.3366], ["O", 0.6778, 0.4615, 0.591], ["O", 0.8515, 0.6272, 0.5124], ["O", 0.4527, 0.8894, 0.1089], ["O", 0.6334, 0.4691, 0.0097], ["Ti", 0.6331, 0.0742, 0.4353], ["Ti", 0.6243, 0.3142, 0.5729], ["O", 0.1904, 0.1635, 0.8202], ["O", 0.7154, 0.7073, 0.205], ["O", 0.883, 0.1452, 0.8209], ["Ti", 0.1491, 0.3839, 0.6096], ["Ti", 0.1641, 0.6377, 0.5825], ["O", 0.9133, 0.8174, 0.2194], ["Ti", 0.782, 0.1202, 0.693], ["O", 0.1137, 0.6578, 0.4308], ["O", 0.8639, 0.3213, 0.2547], ["O", 0.6182, 0.1382, 0.5933], ["Ti", 0.8467, 0.269, 0.4013], ["Sc", 0.4957, 0.7943, 0.4892], ["O", 0.2307, 0.106, 0.367], ["O", 0.7425, 0.87, 0.984], ["Sc", 0.0819, 0.7593, 0.2734], ["Ti", 0.6866, 0.6247, 0.6019], ["Ti", 0.3807, 0.7606, 0.1759], ["Ti", 0.8229, 0.7719, 0.0926], ["O", 0.1177, 0.4127, 0.4336], ["Ti", 0.9729, 0.5416, 0.4418], ["O", 0.4796, 0.3708, 0.5044], ["O", 0.1547, 0.994, 0.6432], ["Ti", 0.1108, 0.8615, 0.7258], ["Ti", 0.2342, 0.9476, 0.3721], ["Sc", 0.4961, 0.5772, 0.9726], ["O", 0.5197, 0.6397, 0.6112], ["Ti", 0.9451, 0.0172, 0.411], ["O", 0.095, 0.8776, 0.8785], ["O", 0.0466, 0.531, 0.6198], ["O", 0.6026, 0.9308, 0.4748], ["O", 0.5999, 0.0558, 0.0411], ["O", 0.0267, 0.3279, 0.7075], ["O", 0.2472, 0.2918, 0.0041], ["O", 0.9723, 0.8061, 0.6678], ["O", 0.1963, 0.2393, 0.5533], ["O", 0.502, 0.6523, 0.1345], ["O", 0.3884, 0.0989, 0.6606], ["O", 0.9448, 0.6084, 0.3012], ["O", 0.55, 0.1036, 0.3005], ["O", 0.337, 0.8777, 0.4674], ["Ti", 0.5096, 0.162, 0.7496], ["O", 0.2574, 0.6574, 0.2405], ["O", 0.283, 0.5395, 0.5421], ["Ti", 0.1903, 0.6098, 0.0766], ["Ti", 0.3412, 0.325, 0.1404], ["O", 0.088, 0.2505, 0.2219], ["O", 0.2332, 0.8741, 0.2236], ["O", 0.293, 0.339, 0.2986], ["O", 0.7764, 0.9469, 0.7705], ["O", 0.6354, 0.6739, 0.8955], ["O", 0.2114, 0.7428, 0.6851], ["O", 0.8939, 0.061, 0.0492], ["O", 0.89, 0.4053, 0.4756], ["O", 0.6498, 0.6839, 0.4309], ["O", 0.4186, 0.5225, 0.826], ["O", 0.2662, 0.3953, 0.7154], ["Sc", 0.0011, 0.3927, 0.1437], ["Ti", 0.6733, 0.8166, 0.8378], ["O", 0.5061, 0.3268, 0.1964], ["O", 0.0018, 0.2708, 0.0108], ["O", 0.1467, 0.0597, 0.0571], ["O", 0.0823, 0.9033, 0.4108], ["Ti", 0.2329, 0.1239, 0.6665], ["O", 0.7041, 0.7783, 0.6669], ["Ti", 0.1511, 0.2421, 0.3708], ["Sc", 0.8148, 0.7319, 0.3584], ["Ti", 0.8378, 0.8753, 0.6237], ["Sc", 0.7788, 0.5449, 0.9171], ["O", 0.8489, 0.3857, 0.844], ["O", 0.6961, 0.2428, 0.1062], ["O", 0.0898, 0.7325, 0.0945], ["O", 0.6579, 0.1287, 0.8133], ["Sc", 0.8604, 0.4347, 0.6632], ["O", 0.4312, 0.1404, 0.8921], ["O", 0.9925, 0.1849, 0.4326], ["Ti", 0.5275, 0.3935, 0.3439], ["Ti", 0.7132, 0.3948, 0.133], ["O", 0.391, 0.1685, 0.1125]]}, "run_times": ["r²SCAN and HSE06 on the channel's crystal in our DFT code (4 atoms): 11 s on 16 vCPUs (Intel Xeon).", "melt and quench of the insulator on the channel with PET-MAD, 10 runs (291 atoms): 641 to 2,564 s each on 16 vCPUs (AMD EPYC, Intel Xeon).", "r²SCAN relaxation of the stack in our DFT code, 10 runs (381 atoms): 397 to 714 s each on 16 vCPUs (AMD EPYC, Intel Xeon).", "melt, quench and vibrations of the glass with PET-MAD, on its energy's gradient, 6 runs (114 atoms): 3,923 to 4,163 s each on 4 vCPUs (AMD EPYC).", "r²SCAN relaxation of the glass in our DFT code, 6 runs (114 atoms): 209 to 2,158 s each on 16 vCPUs (AMD EPYC, Intel Xeon).", "levels of the glass in our DFT code, once with HSE06 and twice with dielectric-dependent PBE0, 6 runs (114 atoms): 312 to 737 s each on 16 vCPUs (AMD EPYC, Intel Xeon)."]}